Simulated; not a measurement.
{"reaction": "Ti(NMe2)(OiPr)3 → Ti(NMe2)(OiPr)2 + OiPr", "what": "Loss of OiPr from (dimethylamido)triisopropoxotitanium as a radical, in the gas", "ligands": {"NMe2": "dimethylamido", "OiPr": "isopropoxo"}, "about": "Each species is calculated as one uncharged molecule in vacuum, in its lowest form found, whatever its form in a real solid, liquid or vapour. Molecules are chosen to fill series, and some have never been made.", "series": ["Loss of OiPr from M(NMe2)(OiPr)3 as a radical, in the gas", "Loss of X from Ti(NMe2)X3 as a radical, in the gas", "Loss of OiPr from Ti(OiPr)3Z as a radical, in the gas", "Loss of OiPr from Ti(OiPr)ₙ(NMe2)₄₋ₙ as a radical, in the gas"], "method": {"program": "The DFT code, in Gaussian basis sets, with all electrons and scalar relativity (X2C).", "structures": "Shapes, conformers and spins were searched with the learned potential OrbMol-v2. The lowest few of each spin were then relaxed in PBE0-D3(BJ), which also gave the harmonic vibrations. That used x2c-TZVPPall on C and H, and the energies' basis on other atoms.", "energies": "Single points on those structures, each with a search for lower electronic states, in x2c-TZVPPall (quadruple zeta from K on) with added diffuse functions, and with no counterpoise correction. Open shells are unrestricted, and so is a singlet where that lowers it. Each species has the spin that is lowest in ωB97M-V, which is the main method. ωB97M(2) is a double hybrid. Its second-order term can fail badly for a partly filled d shell, above all in the first row.", "CCSD(T)": "On restricted Hartree–Fock orbitals, in x2c-TZVPPall, plus MP2's change on going to x2c-QZVPPall with added diffuse functions. Hf to Hg instead have cc-pwCVTZ-PP and cc-pwCVQZ-PP, with core potentials. The valence is correlated, with any shells just under it, and the rest is frozen. It isn't extrapolated to a complete basis.", "thermal_terms": "An ideal gas at 1 bar, of rigid rotors with PBE0-D3(BJ)'s unscaled harmonic vibrations. The entropy of modes under about 100 cm⁻¹ is damped by Grimme's formula. Only one conformer counts, so entropies and free energies of floppy molecules are rough. All the methods share these terms, and the spin–orbit shift.", "charges_and_bond_orders": "Intrinsic charges and spin populations come from the DFT code's own form of intrinsic atomic orbitals, and bond orders are Wiberg–Mayer indices in similar orbitals.", "spin_orbit_coupling": "Only degenerate radicals' first-order lowering is counted, from their PBE0 orbitals, or for a free atom from the DFT code's built-in PBE atom."}, "check_against_measurements": "This reaction counts as unchecked, as the check had too few cases like it. On 30 measured transition metals' bond enthalpies (nearly all to F, Cl or methyl, and none of them to Zr or Hf), ωB97M-V is off by a mean of 18 kJ/mol (4.8%), and passes the marks that were set beforehand.", "check_of_the_search": "Of 139 random reactions that were searched again, with 2.5 times the effort and other random starts, 0 of 263 species and 2 of 32 saddles came out over 4 kJ/mol lower. The largest fall in a barrier was 41 kJ/mol (13%). The reaction enthalpies moved by a mean of 0.1 kJ/mol (0.04%). That leaves out 1 whose repeat hadn't ended.", "doubts": ["Some of these results are doubtful; see the notes after them."], "products_less_reactants": {"enthalpy_at_298_K_kJ_per_mol": {"ωB97M-V": 398.8, "PBE0-D3(BJ)": 396.7, "r²SCAN-D4": 412.9, "ωB97M(2)": 419.2, "CCSD(T)": 429.5}, "agreement": "The 5 values agree on its sign. They span 33 kJ/mol, or 8% of ωB97M-V's.", "its_parts_kJ_per_mol": {"ωB97M-V electronic energy": 409.5, "spin–orbit shift": 0.0, "PBE0-D3(BJ) zero-point energy": -11.6, "heating to 298 K": 1.0}, "PBE0-D3(BJ)_entropy_at_298_K_J_per_mol_K": 200, "ωB97M-V_Gibbs_energy_at_1_bar_kJ_per_mol": {"298 K": 339, "500 K": 296, "700 K": 253}, "D3(BJ)_dispersion's_part_of_PBE0's_value_kJ_per_mol": 27.9}, "the_broken_bond_in_PBE0-D3(BJ)": {"ligand": "OiPr", "distances_Å": {"Ti–O": 1.801}, "bond_order": 0.95, "relaxed_force_constant_N_per_m": 342, "ligand's_intrinsic_charge_e": -0.39, "ligand's_Bader_charge_e": -0.59, "electronic_energy_to_part_the_unrelaxed_fragments_kJ_per_mol": 468, "their_relaxation_afterwards_kJ_per_mol": {"the rest": -56, "the ligand": -5}}, "ceilings_on_the_rate": {"method": "A rough ceiling, as no path was searched: the equilibrium constant, times the rate at which the two products would rejoin if every collision of hard spheres 5 Å across did so, and at most kT/h. A barrier to rejoining, a change of spin or the need to line up makes the real rate lower, perhaps by powers of ten. It's the forward rate alone, in the high-pressure limit, so a small molecule at a reactor's pressure can be far slower, and a surface far faster. The rates aren't checked against measurements, and an error of 10 kJ/mol changes one 8-fold at 300 °C. The methods share their entropies, whose error can be tenfold too, and isn't in the spread.", "200 °C": {"log10_of_the_rate_per_s": {"ωB97M-V": -23.6, "PBE0-D3(BJ)": -23.3, "r²SCAN-D4": -25.1, "ωB97M(2)": -25.8, "CCSD(T)": -27.0}, "spread_across_methods_in_powers_of_ten": 3.6, "in_ωB97M-V": {"set_by": "the products' parting", "ΔH_kJ_per_mol": 397, "log10_of_the_prefactor_of_exp(−ΔH/RT)_per_s": 20.3}}, "300 °C": {"log10_of_the_rate_per_s": {"ωB97M-V": -15.8, "PBE0-D3(BJ)": -15.7, "r²SCAN-D4": -17.1, "ωB97M(2)": -17.7, "CCSD(T)": -18.6}, "spread_across_methods_in_powers_of_ten": 3.0, "in_ωB97M-V": {"set_by": "the products' parting", "ΔH_kJ_per_mol": 396, "log10_of_the_prefactor_of_exp(−ΔH/RT)_per_s": 20.3}}, "400 °C": {"log10_of_the_rate_per_s": {"ωB97M-V": -10.4, "PBE0-D3(BJ)": -10.3, "r²SCAN-D4": -11.5, "ωB97M(2)": -12.0, "CCSD(T)": -12.8}, "spread_across_methods_in_powers_of_ten": 2.5, "in_ωB97M-V": {"set_by": "the products' parting", "ΔH_kJ_per_mol": 395, "log10_of_the_prefactor_of_exp(−ΔH/RT)_per_s": 20.2}}}, "species": [{"species": "Ti(NMe2)(OiPr)3", "name": "(dimethylamido)triisopropoxotitanium", "formula": "C11H27NO3Ti", "spin": "singlet", "starts_relaxed": {"by the learned potential": 52, "by DFT, until clearly higher": 2}, "in_PBE0-D3(BJ)": {"bonds_to_the_centre": [{"ligand": "NMe2", "count": 1, "distances_Å": {"Ti–N": 1.888}, "bond_order": 1.0, "relaxed_force_constant_N_per_m": 328, "ligand's_intrinsic_charge_e": -0.3}, {"ligand": "OiPr", "count": 3, "distances_Å": {"Ti–O": 1.796}, "bond_order": 0.96, "relaxed_force_constant_N_per_m": 338, "ligand's_intrinsic_charge_e": -0.38}], "angles_degrees": {"N–Ti–O": [107, 108, 110], "O–Ti–O": [108, 115]}, "centre's_charge_e": {"intrinsic": 1.44, "Bader": 2.26}, "dipole_moment_D": 0.85, "highest_filled_level_eV": -6.13, "orbital_gap_eV": 5.65, "zero_point_energy_kJ_per_mol": 988.2, "entropy_at_298_K_J_per_mol_K": 678, "strongest_harmonic_infrared_bands_[cm⁻¹,km/mol]": [[1034, 366], [1177, 561], [1192, 312], [1221, 270], [3130, 284]], "atoms_Å": "Ti 0.000 0.000 0.000; C 2.088 -1.053 1.780; N 1.764 -0.409 0.534; C 2.927 -0.084 -0.251; H 1.182 -1.306 2.330; H 2.706 -0.407 2.421; H 2.652 -1.981 1.613; H 2.637 0.367 -1.201; H 3.521 -0.982 -0.472; H 3.586 0.622 0.275; C -3.467 -0.815 0.612; C -2.325 -1.431 1.400; C -2.263 -0.895 2.818; O -1.106 -1.202 0.748; H -3.343 0.269 0.562; H -4.427 -1.031 1.085; H -3.485 -1.210 -0.405; H -2.470 -2.518 1.439; H -1.430 -1.343 3.361; H -2.124 0.189 2.800; H -3.186 -1.117 3.359; C -0.423 1.993 -3.106; C -0.586 0.490 -2.991; C -2.040 0.066 -3.082; O -0.022 0.034 -1.794; H -0.817 2.356 -4.057; H 0.631 2.269 -3.040; H -0.959 2.489 -2.294; H -0.031 0.010 -3.809; H -2.623 0.552 -2.294; H -2.131 -1.014 -2.962; H -2.467 0.346 -4.047; C 1.111 3.434 0.459; C 0.001 2.783 1.263; C 0.448 2.443 2.672; O -0.459 1.632 0.608; H 1.433 4.368 0.925; H 1.971 2.763 0.401; H 0.773 3.651 -0.555; H -0.847 3.479 1.320; H 1.296 1.756 2.637; H -0.360 1.965 3.228; H 0.753 3.343 3.211"}}, {"species": "Ti(NMe2)(OiPr)2", "name": "(dimethylamido)diisopropoxotitanium", "formula": "C8H20NO2Ti", "spin": "doublet", "⟨S²⟩_in_ωB97M-V": 0.753, "starts_relaxed": {"by the learned potential": 40, "by DFT, until clearly higher": 2}, "in_PBE0-D3(BJ)": {"bonds_to_the_centre": [{"ligand": "NMe2", "count": 1, "distances_Å": {"Ti–N": 1.904}, "bond_order": 0.98, "relaxed_force_constant_N_per_m": 310, "ligand's_intrinsic_charge_e": -0.35}, {"ligand": "OiPr", "count": 2, "distances_Å": {"Ti–O": 1.796}, "bond_order": 0.96, "relaxed_force_constant_N_per_m": 370, "ligand's_intrinsic_charge_e": -0.41}], "angles_degrees": {"N–Ti–O": [117], "O–Ti–O": [126]}, "centre's_charge_e": {"intrinsic": 1.18, "Bader": 1.84}, "centre's_intrinsic_spin_population": 1.09, "dipole_moment_D": 0.76, "highest_filled_level_eV": -4.92, "orbital_gap_eV": 4.17, "zero_point_energy_kJ_per_mol": 728.6, "entropy_at_298_K_J_per_mol_K": 578, "strongest_harmonic_infrared_bands_[cm⁻¹,km/mol]": [[1055, 264], [1200, 320], [1213, 195], [1228, 326], [2974, 252]], "atoms_Å": "Ti 0.000 0.000 0.000; C -2.822 0.850 -0.267; N -1.843 0.090 0.469; C -2.421 -0.593 1.599; H -2.360 1.356 -1.117; H -3.624 0.206 -0.654; H -3.295 1.615 0.365; H -3.206 -1.296 1.285; H -2.878 0.113 2.306; H -1.660 -1.161 2.138; C 2.712 1.460 -2.209; C 1.222 1.555 -2.475; C 0.755 2.994 -2.595; O 0.508 0.914 -1.460; H 3.019 0.417 -2.117; H 2.960 1.974 -1.277; H 3.284 1.919 -3.018; H 1.000 1.036 -3.417; H 1.264 3.500 -3.418; H -0.319 3.033 -2.777; H 0.968 3.536 -1.671; C 3.376 -1.500 0.766; C 2.134 -1.684 1.619; C 1.765 -3.147 1.779; O 1.059 -0.986 1.065; H 3.212 -1.919 -0.229; H 3.612 -0.440 0.658; H 4.236 -2.002 1.214; H 2.327 -1.261 2.615; H 2.574 -3.701 2.261; H 1.573 -3.594 0.801; H 0.865 -3.250 2.386"}}, {"species": "OiPr", "name": "isopropoxyl radical", "formula": "C3H7O", "smiles": "CC(C)[O]", "spin": "doublet", "⟨S²⟩_in_ωB97M-V": 0.754}], "notes_on_the_results": {"doubts": ["ωB97M-V's reaction energy is 31 kJ/mol below CCSD(T)'s 440 (both electronic), so the main value is unsure."]}, "run_times": ["search over shapes, conformers and spins, with the learned potential OrbMol-v2, 3 runs (11 to 43 atoms): 14 to 884 s each on 4 vCPUs (AMD EPYC).", "PBE0-D3(BJ) relaxations and vibrations, in the DFT code, 2 runs (32 to 43 atoms): 633 to 793 s each on 16 vCPUs (AMD EPYC).", "single points in four functionals, with PBE0's charges and bond orders, in the DFT code, 2 runs (32 to 43 atoms): 401 to 513 s each on 16 vCPUs (AMD EPYC).", "PBE0-D3(BJ) relaxations and vibrations, in the DFT code (11 atoms): 35 s on 4 vCPUs (AMD EPYC).", "single points in four functionals, with PBE0's charges and bond orders, in the DFT code (11 atoms): 49 s on 4 vCPUs (AMD EPYC).", "CCSD(T) in a triple-zeta basis, and MP2 in a quadruple-zeta one, in the DFT code, 2 runs (32 to 43 atoms): 193 to 214 s each on one H200.", "CCSD(T) in a triple-zeta basis, and MP2 in a quadruple-zeta one, in the DFT code (11 atoms): 95 s on 8 vCPUs (AMD EPYC).", "PBE0-D3(BJ) single points of the two unrelaxed fragments, in the DFT code (32 atoms): 25 s on 16 vCPUs (AMD EPYC)."]}